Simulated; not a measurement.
{"formula": "Ba3Mn2PtO9", "space_group": "R-3m", "property": "surface energy and band edges", "of": {"face": "(1 0 -1 1)", "terminations": ["Ba, with O at 0.20 Å beneath it as cut", "BaO, with Ba at 1.07 Å beneath it as cut"]}, "method": {"name": "r²SCAN+U (U = 1.7 eV on Mn) on a slab, with HSE06 for the band edges that are marked so", "program": "dft", "known_error": "Magnets with a gap are untested, and on ten faces of other crystals ionisation energies were on average 0.8 eV too low in r²SCAN and 0.4 eV off in HSE06, and up to 1.7 and 1.1 too low. No slab in those tests had a U."}, "notes": ["The slab was started in the crystal's magnetic order, and no other was tried at the face.", "The band edges are the crystal's own, and leave out the face's states in the gap, which either side may hold.", "The moments are sizes, for each element's outermost atoms, however deep those lie. Each is within a sphere whose radius is about 0.4 of its atom's shortest bond, so a change in that bond at the face changes the value by that alone.", "The cut breaks 28.4 Ba–O (2.83 to 3.17 Å) and 2.4 Mn–O (1.92 Å) bonds per nm², for the two new faces together.", "The slab's two sides differ, so its energy and stress are their means, and any pair of numbers is in the order of the terminations.", "With a U, the d or f electrons at a face may have several states, and no other was sought.", "The slab is bare and stoichiometric. A learned potential (PET-OMat) chose its cut and starting positions, from which r²SCAN+U relaxed it, with its middle held. A reconstruction may have been missed.", "The remaining notes are on the crystal's structure and ground state.", "In our tests on oxides, the gap in r²SCAN with a U missed measured ones by 0.5 eV on average, and was about as often too wide as too narrow.", "With spin–orbit coupling a gap in r²SCAN+U is usually too narrow, so it needn't be nearer the real one than the gap without.", "r²SCAN+U can choose the wrong magnetic order, or give one to a crystal that really has none."], "structure": {"cell": {"a": 5.663, "c": 21.804}, "sites": [["Ba", "3a", 0, 0, 0], ["Ba", "6c", 0, 0, 0.2228], ["Mn", "6c", 0, 0, 0.3793], ["Pt", "3b", 0, 0, 0.5], ["O", "9e", 0.5, 0, 0], ["O", "18h", 0.1495, 0.8505, 0.5633]], "relaxed_in": "r²SCAN+U (U = 1.7 eV on Mn)", "starting_structure": "a guess, made by putting other elements into another crystal's structure, and relaxing or resizing it with learned potentials", "slab": {"atoms": 75, "thickness_A": 23.9, "surface_cell": {"a": 5.66, "b": 7.97, "gamma": 110.8}}}, "values": {"mean_surface_energy_J_per_m2": 0.83, "ionisation_energy_eV": [4.83, 3.62], "electron_affinity_eV": [2.96, 1.74], "ionisation_energy_hse06_eV": [5.7, 4.44], "electron_affinity_hse06_eV": [2.57, 1.31], "filled_surface_states_above_valence_top_eV": 0.13, "empty_surface_states_below_conduction_bottom_eV": 0.55, "mean_tensile_surface_stress_averaged_over_directions_N_per_m": 0.6, "outer_atoms_move_out_from_slab_middle_A": [{"Ba": -0.17}, {"O": -0.21, "Ba": -0.24}], "moment_within_spheres_of_topmost_atoms_μB": [{"Mn": 2.51}, {"Mn": 2.52}], "their_moment_within_spheres_in_the_crystal_μB": [{"Mn": 2.6}, {"Mn": 2.6}]}, "ground_state": {"method": "r²SCAN+U", "program": "dft", "energy_above_hull_meV_per_atom": 7, "magnetic_order": "antiferromagnetic"}, "notes_on_the_results": {"notes": ["The values leave out spin–orbit coupling, which takes the crystal's gap from 1.88 to 1.76 eV, and can move both band edges.", "Another cut of this face gives 0.84 J/m²."]}, "run_times": {"this_property": ["The learned potential PET-OMat, first guess at the structure, which DFT may not use (15 atoms): 13 s on 4 vCPUs (AMD EPYC).", "The learned potential PET-OMat, screening and relaxations of candidate slabs, 4 runs: from 1.7 min (at most 200 atoms, 1 face) to 5.6 min (at most 96 atoms, 12 faces) on 16 vCPUs (AMD EPYC), summing to 11 min.", "r²SCAN+U single point, 14 runs (spin-polarised): from 32 s (30 atoms, 48 k-points) to 8.3 min (150 atoms, 8 k-points, cell with vacuum) on 16 vCPUs, summing to 27 min.", "r²SCAN+U single point, 3 runs (15 atoms, spin-polarised): from 37 s (72 k-points) to 1.7 min (96 k-points) on 4 vCPUs, summing to 3.0 min.", "r²SCAN+U relaxation in a fixed cell, 8 runs (spin-polarised, cell with vacuum): from 41 s (45 atoms, 9 k-points, 7 steps) to 5.5 min (150 atoms, 6 k-points, 6 steps) on 16 vCPUs, summing to 22 min.", "r²SCAN+U single point with band energies, 4 runs (spin-polarised, cell with vacuum): from 3.3 min (75 atoms, 16 k-points, bands at 26 k-points) to 11 min (150 atoms, 8 k-points, bands at 18 k-points) on 16 vCPUs, summing to 29 min.", "r²SCAN+U single point with band energies (15 atoms, 49 k-points, bands at 1 k-point, spin-polarised): 29 s on 4 vCPUs (Intel Xeon).", "HSE06 single point with band energies (15 atoms, 49 k-points, bands at 4 k-points, spin-polarised): 57 s on 16 vCPUs (AMD EPYC).", "HSE06 single point, 4 runs (spin-polarised, cell with vacuum): from 4.2 min (45 atoms, 6 k-points) to 13 min (90 atoms, 3 k-points) on 16 vCPUs (Intel Xeon), summing to 27 min.", "Together these used 32 vCPU-hours.", "These runs were for 4 cuts of its faces together."]}}